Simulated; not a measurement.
{"formula": "Fe2Ni8Ge", "space_group": "C2/m", "property": "band gap", "method": {"name": "HSE06, without phonons or spin–orbit coupling", "program": "dft", "known_error": "In our tests HSE06 closed several narrow gaps, of up to 0.3 eV, and an optical one of 0.75 eV. A zero can also be false where the real crystal has a lower symmetry."}, "notes": ["The remaining notes are on the crystal's structure and ground state.", "r²SCAN puts the magnetic metals Cr, Fe and Co too low in energy beside many of their compounds, so one that has been made can seem unstable, most of all where that element is among its competing phases.", "r²SCAN can give a metal moments that are too large, or that the real one lacks, and can choose the wrong order."], "structure": {"cell": {"a": 12.671, "b": 3.552, "c": 5.571, "beta": 105.36}, "sites": [["Fe", "4i", 0.275, 0, 0.354], ["Ni", "4i", 0.0922, 0, 0.4554], ["Ni", "4i", 0.1809, 0, 0.9102], ["Ni", "4i", 0.3599, 0, 0.8129], ["Ni", "4i", 0.4549, 0, 0.276], ["Ge", "2a", 0, 0, 0]], "relaxed_in": "r²SCAN", "starting_structure": "a calculated one from the Alexandria database"}, "values": {"band_gap_eV": 0.0}, "ground_state": {"method": "r²SCAN", "program": "dft", "energy_above_hull_meV_per_atom": 60, "band_gap_eV": 0.0, "magnetic_order": "ferromagnetic"}, "notes_on_the_results": {"notes": ["Neither spin has a gap at the Fermi level in HSE06."]}, "run_times": {"this_property": ["HSE06 single point with band energies (11 atoms, 135 k-points, bands at 17 k-points, spin-polarised): 98 s on 16 vCPUs (AMD EPYC).", "HSE06 single point (11 atoms, 135 k-points, spin-polarised): 60 s on 16 vCPUs (AMD EPYC).", "Together these used 42 vCPU-minutes."]}}